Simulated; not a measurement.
{"formula": "In5Ga2Sn5", "space_group": "C2/m", "property": "orbital make-up of the electronic states", "method": {"name": "r²SCAN, with Löwdin's projections of the states", "program": "our DFT code", "known_error": "In our tests on 61 crystals, our DFT code and VASP agreed within 0.05 eV on a centre and 1 point on a share nine times in ten, but another choice of orbitals often changes a share by 10 to 60% of itself, and typically moves a centre by 0.1 eV, or by 0.3 for an early metal's d and 0.7 for a metal's p."}, "notes": ["Our DFT code projects the states on free atoms' orbitals, made orthogonal by Löwdin's method, and our own script averages over energy, so counts and shares are approximate.", "A shell's centre is the mean energy of the middle 80% of its filled states, over all its element's atoms, and its marks are the means around their 10% and 90% points. Its count includes its share of the bonds, so a formally empty shell has one too.", "Energies are from the Fermi level, and states are counted down to −17 eV. A shell may have gaps between its marks, so its centre is a mean and needn't be a level. Weight in a distant band can pull a mark far out, and the centre too.", "Densities of states are of both spins, and are converged to about 5%, except beside narrow peaks and in dips. Those at the Fermi level are averaged over about 0.1 eV, so beside a steep edge they take in its tail.", "The rest of the states lies in shells that aren't named, such as most elements' outer s, or in no orbital, as between the atoms.", "These states are calculated without spin–orbit coupling, which would split In 5p and Sn 5p.", "The remaining notes are on the crystal's structure and ground state.", "r²SCAN puts grey tin, the reference for Sn, about 0.1 eV per atom too far below white tin, the metal (against the real difference in Mehl et al., arXiv:2010.07168). So a metal's formation energy can be about 0.1 eV too high for each Sn atom, as our fit to measured intermetallics also finds, with a wide scatter. That changes its energy above the hull only where elemental Sn is a competing phase."], "caution": "The crystal's structure or ground state is in some doubt; see the notes after the results.", "values": {"filled_shells": {"In 5s": {"electrons_per_atom": 1.3, "centre_eV": -4.54, "lower_mark_eV": -8.6, "upper_mark_eV": -1.0}, "In 5p": {"electrons_per_atom": 1.7, "centre_eV": -4.02, "lower_mark_eV": -9.0, "upper_mark_eV": -0.6}, "Ga 4s": {"electrons_per_atom": 1.4, "centre_eV": -5.35, "lower_mark_eV": -9.3, "upper_mark_eV": -1.4}, "Ga 4p": {"electrons_per_atom": 1.8, "centre_eV": -3.7, "lower_mark_eV": -8.7, "upper_mark_eV": -0.6}, "Sn 5s": {"electrons_per_atom": 1.6, "centre_eV": -6.51, "lower_mark_eV": -9.8, "upper_mark_eV": -1.9}, "Sn 5p": {"electrons_per_atom": 2.3, "centre_eV": -3.11, "lower_mark_eV": -7.7, "upper_mark_eV": -0.5}}, "states_at_the_fermi_level_per_eV_per_atom": 0.46, "mean_states_per_eV_per_atom_in_ranges_from_the_fermi_level": {"−1.5 to 0 eV": 0.47, "−0.3 to 0 eV": 0.45, "0 to 0.3 eV": 0.47, "0 to 1.5 eV": 0.48}, "shares_at_the_fermi_level_percent": {"Sn 5p": 40, "In 5p": 25, "In 5s": 11, "Ga 4p": 11, "Sn 5s": 6, "Ga 4s": 4, "the rest": 3}, "states_at_the_fermi_level_per_eV_per_atom_of_its_element": {"In 5s": 0.13, "In 5p": 0.28, "Ga 4s": 0.11, "Ga 4p": 0.31, "Sn 5s": 0.072, "Sn 5p": 0.44}}, "structure": {"cell": {"a": 15.052, "b": 4.086, "c": 10.778, "beta": 111.96}, "sites": [["In", "2a", 0, 0, 0], ["In", "4i", 0.0731, 0, 0.7579], ["In", "4i", 0.1733, 0, 0.5373], ["Ga", "4i", 0.3506, 0, 0.0082], ["Sn", "2d", 0, 0.5, 0.5], ["Sn", "4i", 0.2446, 0, 0.1918], ["Sn", "4i", 0.3918, 0, 0.7158]], "relaxed_in": "r²SCAN", "starting_structure": "a calculated one from the Alexandria database"}, "ground_state": {"method": "r²SCAN", "program": "our DFT code", "energy_above_hull_meV_per_atom": 128, "magnetic_order": "none"}, "notes_on_the_results": {"notes": ["Within 1.5 eV of the Fermi level the density of states, per eV and atom and averaged over about 0.1 eV, is highest (0.51) at −1.20 eV. Within 1.5 eV of the Fermi level it is lowest (0.45) at −0.20 eV.", "The remaining notes are on the crystal's structure and ground state.", "The crystal's relaxation moved far from the starting structure.", "Started from a learned potential's guess instead, DFT relaxes the crystal into another form, with space group C2/m and 26.35 Å³ per atom, which is 25 meV per atom lower, and which the energy above the hull doesn't count."]}, "run_times": {"this_property": ["Our DFT code, r²SCAN single point with density of states (12 atoms, 324 k-points, 2,023-point k-mesh for the density of states): 82 s on 16 vCPUs (AMD EPYC)."]}}